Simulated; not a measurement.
{"formula": "RbLaCr2O8", "space_group": "P4/nnc", "property": "electric field gradients and quadrupole couplings", "method": {"name": "r²SCAN", "program": "dft", "known_error": "In our tests on 74 crystals, 83 quadrupole couplings of various elements lay typically 10% from the measured ones, and within 25% four times in five, though small ones can be far off."}, "notes": ["The gradients are for atoms at rest. Vzz is the tensor's principal value of largest size. A coupling is the size of eQVzz/h, for the isotope's tabulated quadrupole moment Q (Stone, IAEA, INDC(NDS)-0833, 2021).", "The remaining notes are on the crystal's structure and ground state.", "In a chromate or an alkali metal's vanadate, the gap in r²SCAN can be too wide, as four were by 15 to 23% in our tests."], "structure": {"origin_choice": 2, "cell": {"a": 6.358, "c": 9.236}, "sites": [["Rb", "2a", 0.25, 0.25, 0.25], ["La", "2b", 0.25, 0.25, 0.75], ["Cr", "4d", 0.25, 0.75, 0], ["O", "16k", 0.0649, 0.6514, 0.1034]], "relaxed_in": "r²SCAN", "starting_structure": "a guess, made by putting other elements into another crystal's structure, and relaxing or resizing it with learned potentials"}, "values": {"sites": {"Rb": {"Vzz_1e21_V_per_m2": 3.54, "asymmetry": 0.0, "isotope": "87Rb", "quadrupole_coupling_size_MHz": 11.4, "highest_NQR_line_MHz": 5.72}, "La": {"Vzz_1e21_V_per_m2": 7.03, "asymmetry": 0.0, "Vzz_axis": "along c", "isotope": "139La", "quadrupole_coupling_size_MHz": 35.0, "highest_NQR_line_MHz": 7.51}, "Cr": {"Vzz_1e21_V_per_m2": -1.13, "asymmetry": 0.0, "isotope": "53Cr", "quadrupole_coupling_size_MHz": 4.11, "highest_NQR_line_MHz": 2.06}, "O": {"Vzz_1e21_V_per_m2": 3.64, "asymmetry": 0.21, "isotope": "17O", "quadrupole_coupling_size_MHz": 2.25, "highest_NQR_line_MHz": 0.67}}}, "ground_state": {"method": "r²SCAN", "program": "dft", "energy_above_hull_meV_per_atom": 0, "magnetic_order": "none"}, "run_times": {"this_property": ["r²SCAN single point with electric field gradients (24 atoms, 100 k-points): 33 s on 4 vCPUs (Intel Xeon)."]}}